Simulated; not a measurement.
{"formula": "Sr3AlSb3", "space_group": "Cmce", "property": "point defect", "of": {"defect": "Al vacancy"}, "method": {"name": "HSE06 supercell at one k-point, with the atoms held where r²SCAN+rVV10 left them after a search in PBEsol, and corrected for its size", "program": "VASP 6.6.1, with our DFT code for the band gap and the permittivities, and pydefect 0.10.1 for the correction", "known_error": "This sort of defect wasn't checked systematically, but donors' levels deeper than 0.1 eV were 0.3 eV from measured ones on average, and anion vacancies' 0.5 eV."}, "notes": ["Charges from +3 to −3 were calculated, in a supercell of 56 atoms whose images lie 10.8 Å apart. There, at one mean-value k-point, away from Γ, VASP relaxed 35 defect structures with PBEsol, and then, with r²SCAN+rVV10, the best at each charge that the defect held. A relaxation stops, often at its first step in the second functional, once it is predicted to gain under 4 meV more in the first or 8 meV in the second, and that gain is counted. One that runs out of steps may have up to 50 meV left. The size correction (after Kumagai and Oba) uses a static permittivity of 15.0 to 16.7 by axis.", "At a charge of −1 or above, the vacancy's holes can bond the anions around it in many ways. So further starting structures brought those anions together, or moved one towards the empty site. The most promising new structures, if any, were also relaxed in r²SCAN+rVV10, and count where it finds them clearly lower. A still lower one isn't ruled out.", "Each charge's spin was chosen at a k-point that splits degenerate levels, and in PBEsol unless another came close there, so a higher one may be the true one. Only the nearest neighbours are listed, so longer bonds may be left out.", "The remaining notes are on the crystal's structure and ground state.", "Without spin–orbit coupling, a narrow gap in r²SCAN+rVV10 of a compound of Sb, Te, Hg or Tl can be too wide as well as too narrow.", "With spin–orbit coupling a gap in r²SCAN+rVV10 is usually too narrow, so it needn't be nearer the real one than the gap without."], "caution": "Some of these results are doubtful; see the notes after them.", "values": {"host_band_gap_eV": 1.03, "stable_charges": [1, -1, -2, -3], "transition_levels": [{"charges": "+1/-1", "above_valence_band_eV": 0.36, "below_conduction_band_eV": 0.67}, {"charges": "-1/-2", "above_valence_band_eV": 0.38, "below_conduction_band_eV": 0.65}, {"charges": "-2/-3", "above_valence_band_eV": 0.57, "below_conduction_band_eV": 0.45}]}, "structure": {"cell": {"a": 20.419, "b": 6.906, "c": 13.525}, "sites": [["Sr", "8f", 0, 0.1888, 0.1466], ["Sr", "16g", 0.1758, 0.1968, 0.8702], ["Al", "8d", 0.4138, 0, 0], ["Sb", "8f", 0, 0.2126, 0.3929], ["Sb", "16g", 0.1605, 0.2114, 0.6223]], "relaxed_in": "r²SCAN+rVV10", "starting_structure": "a calculated one from the Materials Project"}, "ground_state": {"method": "r²SCAN+rVV10", "program": "our DFT code", "energy_above_hull_meV_per_atom": 0, "magnetic_order": "none"}, "notes_on_the_results": {"notes": ["VASP then ran HSE06 on eight of the defect's structures and on the perfect cell, with the atoms held. Those are the states that were stable in r²SCAN or might become so, and the hybrid hasn't tested any other charge. The valence-band top is the perfect cell's highest level, moved by r²SCAN's step from its k-point to the true top, and the gap of 1.0 eV is HSE06's by our DFT code. These values leave out spin–orbit coupling, which narrows the ground state's gap by 0.18 eV.", "As the Fermi level rises through the gap, the defect's charge goes from +1 to −1, then −2, then −3. (+1/−1) lies 0.36 eV above the valence-band top and 0.67 eV below the conduction-band bottom. It takes more than one electron at once (negative U), and there the charge 0 lies 0.13 eV higher. (−1/−2) lies 0.38 eV above the valence-band top and 0.65 eV below the conduction-band bottom. (−2/−3) lies 0.57 eV above the valence-band top and 0.45 eV below the conduction-band bottom.", "Counting from the valence-band top, the study from r²SCAN+rVV10's energies, in the same gap, has (+1/−1) at 0.12 eV; (−1/−2) at 0.42 eV; (−2/−3) at 0.64 eV.", "At a charge of −3, its 4 nearest Sb (at first 2.68 to 2.71 Å away) move about 0.15 Å outwards. At a charge of −2, with one unpaired electron and 45% of the atoms' spin on two Sb, its 4 nearest Sb (at first 2.68 to 2.71 Å away) move about 0.15 Å outwards. At a charge of −1, with two unpaired electrons and 56% of the atoms' spin on three Sb, its 4 nearest Sb (at first 2.68 to 2.71 Å away) move about 0.1 Å outwards. At a charge of +1, one Sb atom nearby moves 1.5 Å towards the site, and then has 2 Sb at 2.94 Å and 3 Sr at 3.12 to 3.48 Å.", "The charge −2 is stable by only 0.09 eV, which is within this method's error, so it may not be stable at all.", "The remaining notes are on the crystal's structure and ground state.", "The ground state's band edges weren't searched for again with spin–orbit coupling, so its gap with that may be too wide."]}, "run_times": {"this_property": ["Our DFT code, r²SCAN single point, 2 runs (28 atoms): 23 s (12 k-points) and 37 s (48 k-points) on 4 vCPUs.", "Our DFT code, r²SCAN single point with band energies, 2 runs (28 atoms, 45 k-points): 31 s (bands at 4 k-points) and 2.0 min (bands at 49 k-points) on 4 vCPUs.", "Our DFT code, r²SCAN single point with band energies (28 atoms, 36 k-points, bands at 4 k-points): 16 s on 16 vCPUs (AMD EPYC).", "Our DFT code, HSE06 single point (28 atoms, 6 k-points): 2.8 min on 32 vCPUs (AMD EPYC).", "Our DFT code, r²SCAN DFPT Γ-point phonons, permittivity and Born charges with their ground state (28 atoms, 45 k-points, further k-points of its own for the field's response): 12 min on 16 vCPUs (AMD EPYC).", "pydefect, finite-size charge corrections, 54 runs: 2 to 4 s each on 4 vCPUs, summing to 2.4 min.", "Its runs, timed or not, include those on the perfect crystal, and the semilocal search for the defect's structures."]}}